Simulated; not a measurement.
{"formula": "Cs2AgAcI6", "space_group": "P-3m1", "property": "relaxed structure and formation energy", "method": {"name": "r²SCAN+rVV10", "program": "our DFT code", "known_error": "On compounds with a large volume per atom in our tests, it missed measured formation enthalpies by 0.06 eV per atom and volumes by 1.7% on average."}, "notes": ["A learned potential took the relaxation's first steps, and DFT finished it. No distortion of lower symmetry was looked for, except any that an order of spins or orbitals brings, so the crystal may be unstable against one.", "The values with spin–orbit coupling rest on a further run, with no atom moved. All the others leave it out. In our tests on six compounds, our DFT code and VASP differed by 0.01 eV per atom on average in the coupling's effect on the formation energy.", "The hull is built from a list of measured and predicted phases of these elements, in the same method. Most of those were relaxed by a learned potential and then loosely by DFT, which in a few left the potential's cell as it was.", "In our tests the cohesive energies of 22 transition metals missed by 0.4 eV per atom on average, and a compound carries its elements' errors in proportion.", "The formation energy is relative to bcc Cs, fcc Ag, fcc Ac and solid I₂.", "Our list of phases has no other structure of this formula, so none was compared.", "Actinium has no stable isotope, so this crystal is radioactive.", "r²SCAN+rVV10 puts Cu's and Ag's filled d levels too high, so such a compound's gap is typically 1 to 2 eV too narrow, and can close."], "values": {"formation_energy_eV_per_atom": -1.486, "energy_above_hull_meV_per_atom": 53, "cohesive_energy_eV_per_atom": 3.21, "band_gap_eV": 2.91, "gap_is_direct": false, "least_direct_gap_eV": 3.01, "density_g_per_cm3": 4.99, "volume_Å3_per_atom": 45.29, "magnetic_order": "none", "formation_energy_with_spin_orbit_eV_per_atom": -1.471, "band_gap_with_spin_orbit_eV": 2.82, "least_direct_gap_with_spin_orbit_eV": 2.89, "dimensions_of_bonding": 3, "is_polar": false, "nearest_neighbours_Å": {"Ag–I": 3.08, "Ac–I": 3.22, "Cs–I": 4.16}, "neighbours": {"Cs": "12 I (3 at 4.16, 6 at 4.25 and 3 at 4.44 Å) [CsI₁₂ anticuboctahedron]", "Ag": "6 I at 3.08 Å and 2 Ac at 3.62 Å [AgI₆ octahedron]", "Ac": "6 I at 3.22 Å and 2 Ag at 3.62 Å [AcI₆ octahedron]", "I": "1 Ag at 3.08 Å, 1 Ac at 3.22 Å and 4 Cs (1 at 4.16, 2 at 4.25 and 1 at 4.44 Å)"}, "lowest_mixture_of_other_formulas": [{"formula": "Cs2AcI5", "space_group": "Pnma", "share_of_atoms": 0.8, "formation_energy_eV_per_atom": -1.855, "structure_is_from": "Alexandria"}, {"formula": "AgI", "space_group": "P6_3mc", "share_of_atoms": 0.2, "formation_energy_eV_per_atom": -0.269, "structure_is_from": "the Materials Project"}], "energy_above_that_mixture_meV_per_atom": 53}, "structure": {"cell": {"a": 8.505, "c": 7.231}, "sites": [["Cs", "2d", "1/3", "2/3", 0.2437], ["Ag", "1a", 0, 0, 0], ["Ac", "1b", 0, 0, 0.5], ["I", "6i", 0.1751, 0.8249, 0.7669]], "relaxed_in": "r²SCAN+rVV10", "before_relaxation": {"source": "a calculated one from the Alexandria database", "space_group": "P-3m1", "cell": {"a": 8.724, "c": 7.461}, "sites": [["Cs", "2d", "1/3", "2/3", 0.2285], ["Ag", "1a", 0, 0, 0], ["Ac", "1b", 0, 0, 0.5], ["I", "6i", 0.1709, 0.8291, 0.7636]]}}, "notes_on_the_results": {"notes": ["Through its 6 I, Ag shares faces with 2 Ac. Through its 6 I, Ac shares faces with 2 Ag. That count leaves out Cs.", "No moments survive from a start with parallel spins.", "The band gap is indirect, from a point near k = (0.33, 0, 0.33) to Γ. The least direct gap lies at a point near k = (0.02, 0, 0.14). Here k is in the reciprocal axes of the conventional cell."]}, "run_times": {"relaxation_and_ground_state": ["The learned potential PET-MAD, first guess at the structure, which DFT may not use (10 atoms): 13 s on 4 vCPUs (Intel Xeon).", "Our DFT code, r²SCAN+rVV10 single point, 2 runs (10 atoms): 34 s (18 k-points) and 58 s (3×3×3 k-mesh, spin-polarised) on 4 vCPUs (Intel Xeon).", "Our DFT code, r²SCAN+rVV10 relaxation (10 atoms, 3×3×3 k-mesh, 10 steps): 5.0 min on 4 vCPUs (Intel Xeon).", "Our DFT code, r²SCAN+rVV10 relaxation (10 atoms, 5×5×5 k-mesh, 2 steps): 29 s on 16 vCPUs (Intel Xeon).", "Our DFT code, r²SCAN+rVV10 single point with band energies (10 atoms, 36 k-points, bands at 51 k-points): 28 s on 16 vCPUs (Intel Xeon).", "Our DFT code, r²SCAN+rVV10 single point with band energies, 2 runs (10 atoms, 36 k-points): 49 s (bands at 9 k-points) and 56 s (bands at 28 k-points) on 4 vCPUs (Intel Xeon).", "Our DFT code, r²SCAN+rVV10+SOC single point with band energies (10 atoms, 18 k-points, bands at 10 k-points): 2.4 min on 16 vCPUs (Intel Xeon).", "Together these used 88 vCPU-minutes."]}}